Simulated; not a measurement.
{"formula": "VRuIrPt", "space_group": "Pmmm", "property": "orbital make-up of the electronic states", "method": {"name": "r²SCAN, with Löwdin's projections of the states", "program": "our DFT code", "known_error": "In our tests on 61 crystals, our DFT code and VASP agreed within 0.05 eV on a centre and 1 point on a share nine times in ten, but another choice of orbitals often changes a share by 10 to 60% of itself, and typically moves a centre by 0.1 eV, or by 0.3 for an early metal's d and 0.7 for a metal's p."}, "notes": ["Our DFT code projects the states on free atoms' orbitals, made orthogonal by Löwdin's method, and our own script averages over energy, so counts and shares are approximate.", "A shell's centre is the mean energy of the middle 80% of its filled states, over all its element's atoms, and its marks are the means around their 10% and 90% points. Its count includes its share of the bonds, so a formally empty shell has one too.", "Energies are from the Fermi level, and states are counted down to −12 eV, or −17 for V 3d. A shell may have gaps between its marks, so its centre is a mean and needn't be a level. Weight in a distant band can pull a mark far out, and the centre too.", "Densities of states are of both spins, and are converged to about 5%, except beside narrow peaks and in dips. Those at the Fermi level are averaged over about 0.1 eV, so beside a steep edge they take in its tail.", "The rest of the states lies in shells that aren't named, such as most elements' outer s, or in no orbital, as between the atoms. Most metals' empty p shells aren't projected on, so their neighbours' counts and shares take in part of that weight.", "These states are calculated without spin–orbit coupling, which would split Ir 5d and Pt 5d."], "values": {"filled_shells": {"V 3d": {"electrons_per_atom": 3.8, "centre_eV": -2.59, "lower_mark_eV": -5.8, "upper_mark_eV": -0.7}, "Ru 4d": {"electrons_per_atom": 7.3, "centre_eV": -2.97, "lower_mark_eV": -6.1, "upper_mark_eV": -0.7}, "Ir 5d": {"electrons_per_atom": 7.9, "centre_eV": -3.66, "lower_mark_eV": -6.3, "upper_mark_eV": -1.2}, "Pt 5d": {"electrons_per_atom": 8.7, "centre_eV": -4.62, "lower_mark_eV": -6.5, "upper_mark_eV": -1.8}}, "states_at_the_fermi_level_per_eV_per_atom": 0.43, "mean_states_per_eV_per_atom_in_ranges_from_the_fermi_level": {"−1.5 to 0 eV": 0.87, "−0.3 to 0 eV": 0.46, "0 to 0.3 eV": 0.56, "0 to 1.5 eV": 1.28}, "shares_at_the_fermi_level_percent": {"Ru 4d": 31, "V 3d": 29, "Ir 5d": 22, "Pt 5d": 10, "the rest": 7}, "states_at_the_fermi_level_per_eV_per_atom_of_its_element": {"V 3d": 0.5, "Ru 4d": 0.54, "Ir 5d": 0.38, "Pt 5d": 0.18}}, "structure": {"cell": {"a": 3.762, "b": 3.817, "c": 3.866}, "sites": [["V", "1a", 0, 0, 0], ["Ru", "1f", 0.5, 0.5, 0], ["Ir", "1d", 0.5, 0, 0.5], ["Pt", "1g", 0, 0.5, 0.5]], "relaxed_in": "r²SCAN", "starting_structure": "a calculated one from the Alexandria database"}, "ground_state": {"method": "r²SCAN", "program": "our DFT code", "energy_above_hull_meV_per_atom": 13, "magnetic_order": "none"}, "notes_on_the_results": {"notes": ["Within 1.5 eV of the Fermi level the density of states, per eV and atom and averaged over about 0.1 eV, is highest (1.66) at +1.10 eV. Within 1.5 eV of the Fermi level it is lowest (0.43) at −0.05 eV."]}, "run_times": {"this_property": ["Our DFT code, r²SCAN single point with density of states (4 atoms, 810 k-points, 5,202-point k-mesh for the density of states): 32 s on 4 vCPUs (AMD EPYC)."]}}